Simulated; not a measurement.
{"step": "Ru(acac)2(CO)2* → Ru(acac)2(CO)* + CO*", "covered_by": "O*, 8 in the cell, or 5.0 a nm²", "abbreviations": {"acac": "acetylacetonate, C5H7O2"}, "face": "Ru(0001)", "about": "Part of a network of reactions for the thermal atomic layer deposition of Ru on itself. The slab was cut from the crystal at rev-vdW-DF2's lattice (a = 2.711, c = 4.276 Å), and is 6.4 Å thick, with its lowest 50% of atoms held. In rev-vdW-DF2's tests of this slab with Cl, CO and an adatom, a finer k-mesh than the energies' moved an energy of adsorption by up to 0.01 eV (0.5%), a wider cell (where the site was the same) by 0.01 eV (0.6%), and more held layers by 0.07 eV (3.3%), where the percentages are of those energies' mean size.", "method": "Plane-wave PAW DFT in our DFT code. rev-vdW-DF2 made the structures and vibrations, from starts that learned potentials proposed, and r²SCAN+rVV10, optB88-vdW and RPBE are single points on those structures. optB88-vdW is close kin to rev-vdW-DF2, so their agreement shows little. RPBE has no dispersion, so it binds large fragments too weakly, to the slab and to each other. A star marks what is adsorbed. Energies are electronic, with no zero-point energy unless they say so. PET-MAD ran with D3 dispersion. The slab is Ru100, with its lowest 50 atoms held, in a cell of 1.59 nm² by 27.5 Å, with a dipole correction. Its k-mesh is 2×2 shifted for structures and 3×3 shifted for energies, which are extrapolated from a Gaussian smearing of 0.2 eV. Each energy had a search for lower electronic states. rev-vdW-DF2's also tested for a magnet, and the other methods have spin only where it found one. In a bond or a structure the slab's atoms are marked (s) and the layer's (l), and z is from the slab's highest atom under the layer alone. Atoms count as bonded within 1.22 times the sum of their covalent radii plus 0.1 Å, and hollows of different stacking aren't told apart. Wavenumbers are with the slab held still, so by the reduced mass the stretch of a bond to one of its atoms is too low, by up to about half where that atom is much the lighter. The layer is held still too, so the stretch of a heavy atom's bond to one of its light atoms can be several times too low. The layer's copies are spectators, and whatever the equation names is added to them. Every structure has that same count, which stay whole on the slab but are arranged anew, and its energy is taken against the layer alone, as its own search arranged it, which needn't be the lowest way. What is added can squeeze the spectators into the rest of a small cell, which can cost more than on a wide face at this coverage. Only a metal atom that is added, bare or in a complex, may bond to spectators, and not if one of its ligands is their like. Any other bond to one counts as another species, and so as another step. Whether such a layer would form, or last at a process's temperature, isn't tested here. Each reactant and product is at its lowest found, in a cell of its own with the whole layer. But Ru(acac)2(CO)2* was sought by landing the free molecule, so a lower form may lie behind a barrier. A path may pass through such a form, and the values still count from the given one.", "the_layer_alone_in_rev-vdW-DF2": {"copies_by_their_bonds": {"O to 3 Ru": 8}}, "search": "The learned potential PET-MAD began 18 scans and 40 guesses with the bonds half made, tried tops in 64 further arrangements of the spectators, and refined the lowest. DFT tried 3 of its lowest paths, and a lower one may exist. Moves between sites, of the spectators too, are taken to be faster than the step.", "known_errors": ["Against 15 barriers of small molecules on Ru, Rh, Ir and NiAl, derived from measurements (three are those of functionals that match molecular beams, one of them RPBE), the mean absolute error was 0.41 eV (46% of the mean size) in rev-vdW-DF2, 0.50 (55%) in r²SCAN+rVV10, 0.35 (39%) in optB88-vdW and 0.16 (18%) in RPBE. On average rev-vdW-DF2 put the 7 from the gas 0.56 eV (77%) too low, the 5 splittings on the surface 0.29 eV (31%) too low and the 3 recombinations 0.28 eV (22%) too high. In rev-vdW-DF2, 29 differences between them of over 0.2 eV (0.87 on average) were 58% off, and 86% had the right sign. So rev-vdW-DF2 missed our pass mark (0.2 eV and 25%, with differences under 50% off and 85% right in sign). RPBE met it. Trends between faces are barely tested. No measured case had a halogen, a precursor or a large ligand, or was on Mo or a silicide.", "In all 26 whole reactions that were checked against tabulated enthalpies (of metal halides, carbonyls and RuO₄), all four methods put the way from the gaseous precursor to the film too far uphill, by a mean 1.6 to 1.9 eV a molecule (47% to 57% of the mean size). Their spread doesn't show this error, and how it's shared among the steps is unknown.", "That check is of clean faces. Among spectators only two values were checked, water's binding among O on Ru and CO's barrier to burning among O on Rh (with 0.44 of a layer, against the measured 0.5), and the mean absolute error was 0.18 eV (20% of the mean size) in rev-vdW-DF2, 0.33 (37%) in r²SCAN+rVV10, 0.18 (21%) in optB88-vdW and 0.27 (30%) in RPBE. These are too few for a pass.", "A lower arrangement may exist. A fragment that is no step's reactant has seldom had such a start.", "Of 161 random states and tops on covered faces, a search twice as long from another seed found one lower by over 0.1 eV for 29 (18%), by 1.12 eV at most, and only a higher one for 25. It found one for 1 of the 2 that had none.", "In 14 random cases with no spin in the narrower cells, VASP's r²SCAN+rVV10 gave the saddles' heights over their two ends within 0.008 eV of this program's on average (1.0% of their mean size), and 0.04 eV at worst."], "outcome": "The top is a saddle that was converged on DFT's forces, with a negative curvature along its mode. DFT relaxations from its two sides gave the structures before and after it. Those could stop at 0.05 eV/Å, so either may be a shelf and no true minimum.", "top_above_the_reactants_eV": {"covered": {"rev-vdW-DF2": 0.29, "r²SCAN+rVV10": 0.38, "optB88-vdW": 0.25, "RPBE": 0.26, "range": "0.13 eV, 44% of their mean size (0.13 eV without RPBE)"}, "clean": {"rev-vdW-DF2": 0.1, "r²SCAN+rVV10": 0.24, "optB88-vdW": 0.02, "RPBE": 0.04}}, "top_above_the_free_molecule_eV": {"covered": {"rev-vdW-DF2": -2.28, "r²SCAN+rVV10": -2.92, "optB88-vdW": -2.26, "RPBE": 1.29, "range": "4.21 eV, 192% of their mean size (0.66 eV without RPBE)", "signs": "differ, but only by RPBE's"}, "clean": {"rev-vdW-DF2": -2.78, "r²SCAN+rVV10": -3.46, "optB88-vdW": -2.74, "RPBE": 0.56}}, "rise_of_the_top_from_the_clean_face_eV": {"rev-vdW-DF2": 0.5, "r²SCAN+rVV10": 0.54, "optB88-vdW": 0.48, "RPBE": 0.73, "range": "0.25 eV, 44% of their mean size (0.06 eV without RPBE)", "signs": "agree"}, "rates": {"about": "By transition-state theory, at kT/h over the highest in free energy of the top and the two sides, with no tunnelling, diffusion or count of equivalent paths. Where two fragments meet, a constant is per site, and is to be multiplied by both coverages. The adsorbate's atoms vibrate harmonically on a rigid slab, with imaginary modes and those under 50 cm⁻¹ raised to that, which understates the entropy of what is loosely bound. They leave out the layer's own vibrations and the entropy of its arrangements. The products apart have no energy here, so no rise to them is counted.", "°C": [200, 300, 400], "forward": {"rev-vdW-DF2_zero_point_change_to_the_top_eV": 0.0, "rev-vdW-DF2_prefactor_over_the_top_at_300_°C_per_s": "4.0e+12", "log10_rate_constant_per_s": {"rev-vdW-DF2": [9.5, 10.0, 10.4], "r²SCAN+rVV10": [8.4, 9.2, 9.7], "optB88-vdW": [9.9, 10.4, 10.7], "RPBE": [9.7, 10.3, 10.6], "range": [1.5, 1.2, 1.0], "range_without_RPBE": [1.5, 1.2, 1.0]}}, "from_the_gas": {"about": "Of an ideal gas that is trapped at every collision, and then either leaves or takes this step, on 15 sites a nm². It assumes a free way to where the path begins, which may be a ready hole in the layer, so the real chance may be orders of magnitude lower.", "collisions_per_site_and_s_at_10_Pa": [4300.0, 3900.0, 3600.0], "log10_chance_per_collision_if_the_way_in_is_free": {"rev-vdW-DF2": [0.0, 0.0, 0.0], "r²SCAN+rVV10": [0.0, 0.0, 0.0], "optB88-vdW": [0.0, 0.0, 0.0], "RPBE": [-22.5, -20.1, -18.4], "range": [22.5, 20.1, 18.4], "range_without_RPBE": [0.0, 0.0, 0.0]}}}, "in_rev-vdW-DF2": {"apart": {"Ru(acac)2(CO)2*": "Ru to 1 Ru; O to 1 Ru (×3); C to 1 Ru (×2); H to 1 Ru"}, "along_the_path": {"before": {"eV_against_the_top_on_the_structures_mesh": -0.26, "parting_Ru1–C32_Å": 2.09, "bonded": "Ru to 1 Ru; O to 1 Ru (×3); C to 1 Ru; H to 1 Ru; C to 2 Ru"}, "top": {"eV_against_the_top_on_the_structures_mesh": 0.0, "parting_Ru1–C32_Å": 2.57, "bonded": "Ru to 2 Ru; C to 1 Ru (×4); O to 1 Ru (×2)"}, "after": {"eV_against_the_top_on_the_structures_mesh": -0.35, "parting_Ru1–C32_Å": 3.23, "bonded": "Ru to 2 Ru; C to 1 Ru (×3); O to 1 Ru (×2); C to 3 Ru"}}, "at_the_top": {"bonds_to_the_slab_Å": {"Ru1–Ru(s)": [2.94, 3.14], "C6–Ru(s)": [2.29], "O7–Ru(s)": [2.05], "C8–Ru(s)": [2.24], "C10–Ru(s)": [2.33], "O15–Ru(s)": [2.1], "C32–Ru(s)": [1.9]}, "own_bonds_Å": {"C2–C6": 1.52, "Ru1–O7": 2.09, "C6–O7": 1.4, "C6–C8": 1.48, "C8–C10": 1.43, "C10–C11": 1.51, "Ru1–O15": 2.11, "C10–O15": 1.37, "C16–C20": 1.51, "Ru1–O21": 2.04, "C20–O21": 1.29, "C20–C22": 1.4, "C22–C24": 1.41, "C24–C25": 1.5, "Ru1–O29": 2.04, "C24–O29": 1.28, "Ru1–C30": 1.84, "C30–O31": 1.16, "C32–O33": 1.18}, "bader_charge_e": -0.78, "bader_charges_e": {"Ru1": 1.2, "C2": 0.02, "C6": 0.4, "O7": -0.99, "C8": -0.11, "C10": 0.48, "C11": 0.0, "O15": -1.06, "C16": 0.02, "C20": 0.71, "O21": -1.06, "C22": -0.05, "C24": 0.76, "C25": 0.01, "O29": -1.07, "C30": 0.93, "O31": -1.11, "C32": 0.75, "O33": -1.09}, "work_function_eV": {"the_layer_alone": 5.69, "with_it": 4.67}, "wavenumbers_cm-1": "97i 37 39 50 59 66 78 94 99 106 109 111 140 167 178 191 200 210 218 234 240 253 256 266 274 293 297 303 358 375 380 417 425 441 454 460 498 512 537 545 555 573 588 607 644 650 674 771 796 830 880 928 933 938 979 982 991 1002 1011 1016 1020 1050 1148 1182 1184 1256 1264 1340 1343 1346 1349 1367 1390 1410 1412 1416 1420 1426 1435 1443 1447 1508 1541 1802 1965 2646 2921 2921 2945 2952 2995 3006 3009 3039 3041 3048 3054 3054 3114", "to_the_nearest_spectators_Å": ["H5–O(l) 2.36", "H27–O(l) 2.56", "H14–O(l) 2.63"], "structure_Å": "Ru1 0.00 0.00 2.66; C2 3.95 0.67 3.01; H3 3.53 0.53 4.02; H4 4.96 0.23 2.98; H5 4.04 1.75 2.82; C6 3.04 0.01 2.00; O7 1.81 0.67 1.86; C8 2.96 -1.46 2.07; H9 3.87 -1.94 2.47; C10 1.83 -2.32 2.03; C11 1.92 -3.72 2.59; H12 1.33 -4.48 2.00; H13 1.40 -3.73 3.56; H14 2.94 -4.08 2.70; O15 0.53 -1.91 1.94; C16 1.90 -1.60 6.20; H17 2.10 -0.65 6.73; H18 2.83 -1.90 5.70; H19 1.61 -2.36 6.93; C20 0.83 -1.37 5.17; O21 1.17 -0.54 4.25; C22 -0.39 -2.06 5.25; H23 -0.50 -2.76 6.07; C24 -1.49 -1.91 4.38; C25 -2.70 -2.77 4.54; H26 -3.61 -2.16 4.45; H27 -2.72 -3.50 3.71; H28 -2.70 -3.31 5.50; O29 -1.56 -1.08 3.41; C30 -0.37 1.64 3.42; O31 -0.56 2.65 3.95; C32 -2.28 0.70 1.71; O33 -3.11 0.91 2.53; Ru(s) -1.35 0.41 0.08; Ru(s) 1.38 0.44 -0.13; Ru(s) 4.00 0.37 -0.04; Ru(s) 2.73 -1.96 -0.09; Ru(s) 0.07 -1.93 -0.11; O(l) 4.17 3.46 1.20; O(l) -2.75 -3.46 1.15; O(l) 4.12 -5.88 1.17"}}, "notes": ["In RPBE the reactant lies above the free molecule at this structure, so barriers and rates from that state mean little there."], "doubts": ["The barrier to getting through the layer from the gas has no estimate here, and may be what limits this step."], "run_times": ["a search for a fragment's layers with the learned potential PET-MAD (137 atoms): 3,325 s on 16 vCPUs (AMD EPYC).", "anneals by molecular dynamics, and relaxations with a learned potential, and not DFT (108 atoms): 91 s on one shared H100.", "relaxations with a learned potential, and not DFT (108 atoms): 1 s on one shared H100.", "rev-vdW-DF2 relaxation of a slab in our DFT code, 4 runs (108 atoms): 76 to 169 s each on 16 vCPUs (AMD EPYC).", "rev-vdW-DF2 single point on a slab in our DFT code, with a search for lower electronic states, 4 runs (108 to 141 atoms): 48 to 3,794 s each on 16 vCPUs (AMD EPYC, Intel Xeon).", "a search for a fragment's poses with the learned potential PET-MAD (133 atoms): 1,183 s on 16 vCPUs (AMD EPYC).", "a search for a step's saddles with the learned potential PET-MAD, 2 runs (133 to 141 atoms): 1,164 to 1,381 s each on 16 vCPUs (AMD EPYC).", "a search for a fragment's poses among spectators with the learned potential PET-MAD (141 atoms): 571 s on 16 vCPUs (Intel Xeon).", "rev-vdW-DF2 search for a saddle and its ends in our DFT code, with the learned potential PET-MAD choosing the steps (141 atoms): 2,773 s on 16 vCPUs (Intel Xeon).", "r²SCAN+rVV10 single point on a slab in our DFT code, with a search for lower electronic states, 2 runs (108 to 141 atoms): 284 to 535 s each on 16 vCPUs (AMD EPYC).", "optB88-vdW single point on a slab in our DFT code, with a search for lower electronic states, 2 runs (108 to 141 atoms): 93 to 302 s each on 16 vCPUs (AMD EPYC).", "RPBE single point on a slab in our DFT code, with a search for lower electronic states, 2 runs (108 to 141 atoms): 75 to 213 s each on 16 vCPUs (AMD EPYC, Intel Xeon).", "rev-vdW-DF2 force constants of an adsorbate by finite differences in our DFT code, 6 runs (141 atoms): 1,137 to 4,786 s each on 16 vCPUs (AMD EPYC, Intel Xeon)."]}